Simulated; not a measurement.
{"subject": "Segregation of V to the coincidence interface of Mo(001) with TiN(001)", "series": ["Guests at the coincidence interface of Mo(001) with TiN(001), in which the guest changes", "V at the interfaces of Mo (bcc), in which the other material or the faces that meet changes"], "method": "Plane-wave PAW r²SCAN, at a cutoff of 510 eV, with no spin–orbit coupling, zero-point energy or entropy. The periodic cell has 146 sites and one guest for every 0.79 nm² of the interface, 8.9 Å from its images. Its size is fixed, and its second interface, whose atoms are held, is 15.0 Å away across the Mo. The learned potential PET-MAD proposed forms at the interface from 28 starts. r²SCAN relaxed 7 of those forms, mostly the likeliest to be lowest. The perfect crystal, in a cell of 128 sites, was searched likewise. The starts had the guest both on sites and in holes, and an atom that it replaces goes to the perfect crystal. The interface has more symmetry than the whole cell, so some of the forms that were relaxed may be near copies. Only the lowest of any that match is listed. A guest beside a vacancy wasn't tried, and a large one may lie lower there. Nor was it tried on the sites of the TiN or inside that, where it may lie lower. Relaxations ran to 0.015 eV/Å, looser than the program's default, on 5 k-points with a Gaussian smearing of 0.25 eV. Each energy is a single point on 33 k-points, at a smearing of 0.15 eV, with a search for lower electronic states, extrapolated to no smearing. In those the program solves a few k-points and interpolates to the rest, which isn't its default, and the search's trials take a coarser mesh. The other cells' meshes are about as dense. The other methods are such single points on r²SCAN's lowest structures, scaled to their own volume of Mo: PBEsol (480 eV, lengths × 0.9932) and RPBE (480 eV, lengths × 1.008). Neighbours are an element's atoms up to 1.25 times as far as its nearest. A segregation energy is a form's energy less that of the guest's lowest form in the perfect crystal, so a negative one means that the interface binds it. Whether the guest would dissolve or precipitate isn't tested.", "known_errors": "In our tests on 6 cases at interfaces, twice the area moved the lowest segregation energy by 0.04 eV on average (8% of the mean size, and at most 0.11 eV), and the change in the work of separation by 0.07 eV on average (8% of the mean size, and at most 0.18 eV). Harder searches on other potentials found a form over 0.05 eV lower, in the bulk or at the interface, in none of 20 random cases, and on the faces in 4 of 20. None of those tests had a compound wire or SiO2. ", "lab_check": "Too few measurements could be compared to pass or fail our segregation energies at interfaces. Against the only one, a loosely measured enthalpy at Al's interface with Al₂O₃, r²SCAN bound the guest too weakly, by 57% of the measured size.", "clean_interface": {"method": "r²SCAN", "surface_cells_of_wire_and_partner": [8, 9], "angle_between_their_shortest_lattice_vectors_deg": 45.0, "wire_strain_percent": 0, "partner_principal_strains_percent": [-0.7, -0.7], "wire_thickness_A": 15.0, "partner_thickness_A": 8.7, "wire_atoms_in_a_full_layer": 8, "wire_atoms_added_at_the_interface": 2, "wires_outer_layers": [{"atoms": 10, "spacing_from_the_partners_first_layer_A": 2.23}], "pairs_across_the_interface": {"Mo-N": {"shortest_A": 2.03, "within_2.7_A": {"pairs_per_nm2": 11.3, "mean_A": 2.19}}, "Mo-Ti": {"shortest_A": 2.56, "within_3.77_A": {"pairs_per_nm2": 46.6, "mean_A": 3.04}}}, "work_of_separation_J_m2": 2.38, "parted_face": "The faces keep the interface's own arrangement or number of atoms, so they aren't both perfect.", "work_of_adhesion_against_a_perfect_face_J_m2": 2.26, "work_of_parting_one_layer_within_the_wire_J_m2": 4.89, "found_by": "learned potentials' searches over translations and the number of the wire's atoms, with the lowest forms relaxed in r²SCAN. The orientation and termination were chosen, and the interface was kept sharp."}, "in_the_perfect_crystal": [{"form": "in place of Mo", "r²SCAN": {"site_without_the_guest": {"neighbours": "14 Mo at a mean 2.91 Å", "Voronoi_volume_A3": 15.6}, "guest_to_neighbours_A": {"Mo": [2.71, 2.71, 2.71, 2.71, 2.71, 2.71, 2.71, 2.71, 3.14, 3.14, 3.14, 3.14, 3.14, 3.14]}, "guest_Voronoi_volume_A3": 15.4, "largest_move_of_the_host_A": 0.02, "guest_Bader_charge_e": 0.75, "guest_Hirshfeld_moment_muB": 0.0}, "PBEsol": {"guest_Hirshfeld_moment_muB": 0.0}, "RPBE": {"guest_Hirshfeld_moment_muB": 0.0}}], "at_the_interface": [{"form": "in place of Mo, 0.8 Å from the plane (the tightest site)", "r²SCAN": {"site_without_the_guest": {"neighbours": "1 N at a mean 2.04 Å and 4 Mo at a mean 2.58 Å", "Voronoi_volume_A3": 15.1}, "guest_to_neighbours_A": {"N": [1.94], "Mo": [2.49, 2.54, 2.54, 2.6, 3.07]}, "guest_Voronoi_volume_A3": 14.3, "largest_move_of_the_host_A": 0.08, "guest_Bader_charge_e": 0.64, "guest_Hirshfeld_moment_muB": 0.0, "segregation_energy_eV": -0.21}, "PBEsol": {"guest_Hirshfeld_moment_muB": 0.0}, "RPBE": {"guest_Hirshfeld_moment_muB": 0.0}}, {"form": "in place of Mo, 1.8 Å from the plane", "r²SCAN": {"site_without_the_guest": {"neighbours": "1 Ti at a mean 2.56 Å, 9 Mo at a mean 2.73 Å and 4 N at a mean 3.54 Å", "Voronoi_volume_A3": 15.3}, "guest_to_neighbours_A": {"Mo": [2.53, 2.53, 2.53, 2.54, 2.67, 2.86, 2.86, 2.87, 2.88], "Ti": [2.57]}, "guest_Voronoi_volume_A3": 14.7, "largest_move_of_the_host_A": 0.08, "guest_Bader_charge_e": 0.3, "guest_Hirshfeld_moment_muB": 0.0, "segregation_energy_eV": -0.06}}, {"form": "in place of Mo, 3.1 Å from the plane", "r²SCAN": {"site_without_the_guest": {"neighbours": "9 Mo at a mean 2.77 Å", "Voronoi_volume_A3": 15.9}, "guest_to_neighbours_A": {"Mo": [2.48, 2.53, 2.66, 2.67, 2.69, 2.77, 2.89, 2.89, 3.05]}, "guest_Voronoi_volume_A3": 15.4, "largest_move_of_the_host_A": 0.04, "guest_Bader_charge_e": 0.69, "guest_Hirshfeld_moment_muB": 0.0, "segregation_energy_eV": 0.12}}, {"form": "in place of Mo, 1.3 Å from the plane (the roomiest site)", "r²SCAN": {"site_without_the_guest": {"neighbours": "1 N at a mean 2.35 Å, 9 Mo at a mean 3.00 Å and 4 Ti at a mean 3.19 Å", "Voronoi_volume_A3": 17.7}, "guest_to_neighbours_A": {"N": [2.32], "Mo": [2.73, 2.73, 2.74, 2.74, 3.18, 3.18, 3.19, 3.19, 3.34], "Ti": [3.17, 3.18, 3.18, 3.18]}, "guest_Voronoi_volume_A3": 17.6, "largest_move_of_the_host_A": 0.03, "guest_Bader_charge_e": 0.88, "guest_Hirshfeld_moment_muB": 0.86, "segregation_energy_eV": 0.36}}], "lowest_form": {"segregation_energy_eV": {"r²SCAN": -0.21, "PBEsol": -0.19, "RPBE": -0.16}, "agreement": "The methods agree on the sign. In r²SCAN, PBEsol and RPBE the interface binds the guest. They span 0.05 eV, or 24% of the largest."}, "cohesion": {"method": "The cell is parted between its two materials by 13 Å of vacuum, with a dipole correction, and relaxed. The change in the work of separation is the guest's energy on the faces less that in its lowest form at the interface (Rice and Wang's measure), so a positive one strengthens it and a negative one embrittles it. This is ideal brittle parting, with no plasticity, and it matters only as far as the guest gathers there. r²SCAN relaxed 9 of the potential's forms on the faces. Some places that would also draw an added Mo atom out of the perfect crystal aren't counted for an added guest. The two materials stay joined at the cell's second interface.", "lab_check": "This sort missed its lab check, of the sign of a guest's effect on adhesion. With the guest in the lowest form that counted on either face, r²SCAN (in some cases r²SCAN+rVV10) had the right sign in 12 of 13 cases where it lowers a measured adhesion, and in 6 of 11 where it raises one (3 of 11 before we found values on oxides' faces unsound, and stopped counting them). With the guest kept on the wire's face those were 9 of 13 and 9 of 11. Most of the measurements are loose, and a bare face can be far more reactive than a real one.", "with_the_guest_on_the_face_of_the_wire": {"form": "in place of Mo, 2.9 Å beneath the outermost plane of the face of Mo", "r²SCAN": {"site_without_the_guest": {"neighbours": "14 Mo at a mean 2.87 Å", "Voronoi_volume_A3": 14.9}, "guest_to_neighbours_A": {"Mo": [2.57, 2.57, 2.67, 2.67, 2.68, 2.69, 2.7, 2.7, 2.9, 3.1, 3.15, 3.16, 3.16, 3.17]}, "guest_Voronoi_volume_A3": 14.6, "largest_move_of_the_host_A": 0.04, "guest_Bader_charge_e": 0.79, "guest_Hirshfeld_moment_muB": 0.0, "change_in_work_function_eV": 0.0, "segregation_energy_eV": -0.06}, "PBEsol": {"guest_Hirshfeld_moment_muB": 0.0}, "RPBE": {"guest_Hirshfeld_moment_muB": 0.0}, "change_in_work_of_separation_eV_per_guest": {"r²SCAN": 0.15, "PBEsol": 0.16, "RPBE": 0.13}, "at_this_coverage": {"r²SCAN": {"J_m2": 0.03, "percent_of_the_clean_work": 1.3}}, "agreement": "The methods agree on the sign. In r²SCAN, PBEsol and RPBE it raises the work of separation of the interface. They span 0.03 eV, or 19% of the largest."}, "with_the_guest_on_the_face_of_the_other_material": {"form": "added, 1.9 Å beyond the outermost plane of the face of TiN", "r²SCAN": {"guest_to_neighbours_A": {"N": [1.94]}, "largest_move_of_the_host_A": 0.09, "guest_Bader_charge_e": 0.15, "guest_Hirshfeld_moment_muB": 2.93, "change_in_work_function_eV": 0.2, "segregation_energy_eV": 3.2}, "PBEsol": {"guest_Hirshfeld_moment_muB": 2.73}, "RPBE": {"guest_Hirshfeld_moment_muB": 2.85}, "change_in_work_of_separation_eV_per_guest": {"r²SCAN": 3.41, "PBEsol": 3.88, "RPBE": 3.51}, "at_this_coverage": {"r²SCAN": {"J_m2": 0.69, "percent_of_the_clean_work": 28.9}}, "agreement": "The methods agree on the sign. In r²SCAN, PBEsol and RPBE it raises the work of this parting, which isn't the easiest. They span 0.47 eV, or 12% of the largest."}}, "structure": {"about": "The lowest form at the interface, relaxed in r²SCAN, in Å, from the guest outwards. The interface is normal to z.", "cell": [[6.301, 6.301, 0.0], [-6.301, 6.301, 0.0], [-0.391, -0.391, 23.641]], "atoms": "V 0.00 0.00 0.00; N 0.10 0.10 1.94; Mo 0.71 0.71 -2.27; Mo 2.15 -1.27 -0.44; Mo -1.27 2.15 -0.44; Mo -1.84 -1.84 -0.07; Ti 0.16 -2.05 1.93; Ti -2.05 0.16 1.93; Ti 2.20 0.15 1.92; Ti 0.15 2.20 1.92; Mo 2.14 2.14 -0.49; Mo 0.52 -2.44 -2.17; Mo -2.44 0.52 -2.18; N -2.00 -1.99 1.95; N 2.19 -1.99 1.76; N -1.99 2.20 1.76; N 2.20 2.20 1.83; Ti 0.10 0.10 3.99; Mo -0.97 -0.97 -3.76; Mo -4.09 -0.59 -0.43; Mo -0.61 -4.09 -0.44; Mo 3.64 0.74 -2.31; Mo 0.73 3.64 -2.31; Mo -2.66 -2.66 -2.31; Mo 4.42 -0.03 -0.06; Mo -0.04 4.43 -0.06; N 0.09 -4.10 1.76; Mo 2.18 -1.00 -3.76; Mo -1.01 2.19 -3.76; N -4.10 0.09 1.76; N 0.10 -2.00 4.00; N -2.00 0.10 4.00; N 2.20 0.09 4.03; N 0.08 2.20 4.03; N 4.30 0.10 1.96; N 0.09 4.30 1.95; Mo 2.19 -4.11 -1.08; Ti 2.20 -4.10 1.49; Ti -2.01 -2.00 3.99; Mo 2.18 2.18 -3.86; Ti -2.06 -4.09 1.92; Ti -4.10 -2.05 1.92; Ti 2.20 -2.03 4.00; Ti -2.03 2.20 4.00; Mo 3.86 -2.44 -2.15; Ti 4.24 -2.06 1.93; Ti 2.20 2.20 4.06; Mo 0.60 0.60 -5.36; Mo -0.93 -4.11 -3.77; Mo -4.12 -0.93 -3.77; Ti 0.12 -4.10 3.98; Ti -4.10 0.13 3.98; Ti 4.29 0.10 3.98; Ti 0.10 4.29 3.98; Mo 0.61 -2.53 -5.35; Mo -2.54 0.61 -5.35; Mo 2.18 -4.11 -3.80; N -1.99 -4.10 4.01; N -4.11 -1.99 4.01; N 2.20 -4.10 3.96; N 0.10 0.10 6.16; Mo 0.52 -5.78 -2.18; N 4.30 -2.00 4.00; Ti 0.16 -6.14 1.93; Ti 0.10 -1.98 6.13; Ti -1.98 0.10 6.13; Mo -2.53 -2.53 -5.38; Ti 2.18 0.10 6.18; Ti 0.09 2.18 6.18; Mo 3.76 0.60 -5.38; Mo 5.33 -0.96 -3.76; Mo 0.60 3.77 -5.38; N -2.00 -2.00 6.12; N 2.20 -2.00 6.12; N -2.00 2.20 6.12; N 2.19 2.20 6.13; Mo 3.76 -2.53 -5.34; Mo -0.97 -0.96 -6.92; Mo 2.19 -0.97 -6.91; Mo -0.97 2.19 -6.91; N 0.10 -4.09 6.12; N -4.10 0.10 6.12; N 0.09 -6.20 3.98; N 4.28 0.10 6.14; N 0.09 4.29 6.14; Mo 2.19 2.19 -6.93; Ti -1.99 -4.12 6.13; Ti -4.12 -1.98 6.13; Ti 2.18 -4.11 6.14; Ti 4.31 -1.98 6.12; Mo 0.61 -5.69 -5.36; Mo -0.96 -4.11 -6.92; Mo -4.12 -0.95 -6.92; Ti 0.10 0.11 8.29; Mo 2.18 -4.11 -6.91; Mo 0.61 0.61 -8.48; N 0.07 -1.98 8.30; N -1.99 0.07 8.30; N 2.17 0.09 8.40; N 0.08 2.17 8.40; Ti -2.05 -2.04 8.20; Ti 0.09 -6.21 6.12; Ti 2.24 -2.06 8.19; Ti -2.06 2.25 8.19; Ti 2.26 2.27 8.16; Mo 5.34 -0.96 -6.92; Mo 0.61 -2.54 -8.53; Mo -2.55 0.61 -8.53; Ti 0.11 -4.08 8.21; Ti -4.09 0.11 8.21; Mo -2.54 -2.53 -8.54; Ti 4.25 0.11 8.29; Ti 0.10 4.25 8.29; Mo 3.77 0.61 -8.53; Mo 0.61 3.78 -8.53; N -1.97 -4.12 8.29; N -4.12 -1.97 8.29; N 2.18 -4.12 8.29; N 4.32 -1.97 8.28; Mo 3.76 -2.54 -8.52; Mo -0.97 -0.97 -10.08; N 0.10 -6.19 8.09; Mo 0.61 -5.69 -8.54; Mo 2.20 -0.97 -10.06; Mo -0.98 2.20 -10.06; Mo 2.20 2.20 -10.06; Mo -1.19 -1.18 10.45; Mo 1.70 -1.12 10.49; Mo -1.12 1.70 10.49; Mo 1.62 1.62 10.52; Mo -0.95 -4.11 -10.08; Mo -4.11 -0.95 -10.08; Mo 2.18 -4.12 -10.08; Mo -1.46 -4.45 10.44; Mo -4.45 -1.45 10.44; Mo 5.35 -0.95 -10.08; Mo 1.86 -4.44 10.45; Mo 0.61 0.61 -11.52; Mo 4.85 -1.45 10.43; Mo 0.62 -2.55 -11.71; Mo -2.55 0.62 -11.71; Mo -2.53 -2.53 -11.71; Mo 3.79 0.62 -11.67; Mo 0.62 3.79 -11.67; Mo 3.76 -2.54 -11.70; Mo 0.61 -5.68 -11.75"}, "run_times": ["relaxations with the learned potential PET-MAD, which propose the guest's sites, 3 runs (128 to 146 atoms): 73 to 125 s each on 16 vCPUs (AMD EPYC, Intel Xeon).", "r²SCAN relaxation, 4 runs (128 to 146 atoms): 151 to 561 s each on 8 vCPUs (AMD EPYC, Intel Xeon).", "r²SCAN relaxation, 10 runs (128 to 146 atoms): 468 to 1,074 s each on 16 vCPUs (AMD EPYC, AMD EPYC 9755, Intel Xeon).", "r²SCAN relaxation, in which at least one calculation stopped for want of memory, 4 runs: 1,003 to 2,850 s each on 16 vCPUs (AMD EPYC, AMD EPYC 9755).", "r²SCAN relaxation (129 atoms): 684 s on 32 vCPUs (Intel Xeon).", "r²SCAN single point, with a search for lower electronic states, in the DFT code, 3 runs (128 to 146 atoms): 35 to 78 s each on one H200.", "r²SCAN single point, with a search for lower electronic states, in the DFT code, 5 runs (128 to 147 atoms): 27 to 114 s each on one H100.", "PBEsol stresses of the perfect crystal, for its lattice, in the DFT code (1 atoms): 5 s on 16 vCPUs (AMD EPYC).", "PBEsol single point, with a search for lower electronic states, in the DFT code, 6 runs (128 to 147 atoms): 28 to 43 s each on one H100.", "PBEsol single point, with a search for lower electronic states, in the DFT code, 2 runs (128 to 146 atoms): 269 to 518 s each on 16 vCPUs (AMD EPYC, Intel Xeon).", "RPBE stresses of the perfect crystal, for its lattice, in the DFT code (1 atoms): 4 s on 16 vCPUs (AMD EPYC).", "RPBE single point, with a search for lower electronic states, in the DFT code, 4 runs (128 to 147 atoms): 23 to 45 s each on one H100.", "RPBE single point, with a search for lower electronic states, in the DFT code, 2 runs (128 to 146 atoms): 164 to 663 s each on 16 vCPUs (AMD EPYC, Intel Xeon 6975P-C).", "r²SCAN single point, with a search for lower electronic states, in the DFT code, 7 runs (146 atoms): 475 to 661 s each on 32 vCPUs (AMD EPYC 9755, Intel Xeon 6975P-C).", "RPBE single point, with a search for lower electronic states, in the DFT code, 2 runs (146 atoms): 24 to 34 s each on one H200.", "r²SCAN relaxation (146 atoms): 21 s on one H200.", "r²SCAN relaxation, 8 runs (146 to 147 atoms): 24 to 62 s each on one H100."]}